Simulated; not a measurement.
{"formula": "Cs2HgCl2F2", "space_group": "I4/mmm", "property": "spin–orbit splittings at the band edges", "method": {"name": "r²SCAN with spin–orbit coupling", "program": "dft", "known_error": "In our tests on 11 semiconductors with no atom heavier than tellurium, r²SCAN's split-off energies were typically 5% under the measured ones (in Carrier and Wei, arXiv:cond-mat/0403409), while its gaps are usually too narrow, and its spin splittings have had only one test against measurement (Sakano et al., arXiv:1205.3005)."}, "notes": ["The bands, and so the gap, were made self-consistent with spin–orbit coupling, with no atom moved.", "The crystal has an inversion, which with time reversal keeps every level twofold, so no band's spins are split.", "Coordinates of k are in the reciprocal axes of the conventional cell.", "The remaining notes are on the crystal's structure and ground state.", "The gap of a halide in r²SCAN+rVV10 is typically 25 to 35% too narrow, by our tests."], "structure": {"cell": {"a": 4.865, "c": 15.812}, "sites": [["Cs", "4e", 0, 0, 0.3784], ["Hg", "2a", 0, 0, 0], ["Cl", "4e", 0, 0, 0.1578], ["F", "4c", 0, 0.5, 0]], "relaxed_in": "r²SCAN+rVV10", "starting_structure": "a calculated one, made by putting other elements into a structure from the Materials Project or the Crystallography Open Database and relaxing it with the learned potential PET-OMat"}, "values": {"r²SCAN_gap_without_the_coupling_eV": 2.75, "r²SCAN_gap_with_the_coupling_eV": 2.69, "valence_top_at": "zone-boundary point k = (0.5, 0.5, 0.5)", "conduction_bottom_at": "Γ", "valence_spin_splitting_meV": 0, "valence_spin_splitting_coefficient_α_eV_Å": 0, "conduction_spin_splitting_meV": 0, "conduction_spin_splitting_coefficient_α_eV_Å": 0}, "ground_state": {"method": "r²SCAN+rVV10", "program": "dft", "energy_above_hull_meV_per_atom": 0, "magnetic_order": "none"}, "notes_on_the_results": {"notes": ["Without the coupling, neither edge is a threefold level that lies clear of the other bands, so no split-off energy is given."]}, "run_times": {"this_property": ["r²SCAN single point, 2 runs (7 atoms): 8 s (75 k-points) and 10 s (243 k-points) on 4 vCPUs (Intel Xeon).", "r²SCAN single point with band energies, 2 runs (7 atoms, 75 k-points): 5 s (bands at 7 k-points) and 8 s (bands at 39 k-points) on 4 vCPUs (Intel Xeon).", "r²SCAN+SOC single point with band energies (7 atoms, 75 k-points, with a search for the band edges over many further k-points): 10 s on 16 vCPUs (Intel Xeon).", "Together these used 4.7 vCPU-minutes."]}}